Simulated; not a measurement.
{"series": "[CH3][N]1[SiH]2[N]([CH3])[C]12[CH3]*, on the clean faces of conductors", "what_changes": "the face", "about": "These values are gathered from the members' own records, and the series may have further members that aren't given here. A pair of members is compared in the methods that have both. The methods disagree on it if two put it in opposite orders, each by more than any stated margin, and it's otherwise too close to tell if one is within that margin. Signs are counted likewise. A percentage is null where the mean size is within the margin. Agreement between methods doesn't show that they're right.", "quantities": [{"quantity": "the energy of [CH3][N]1[SiH]2[N]([CH3])[C]12[CH3](g) → [CH3][N]1[SiH]2[N]([CH3])[C]12[CH3]*, in eV", "methods_and_checks": ["Plane-wave PAW DFT. rev-vdW-DF2 made the structures and vibrations, from starts that learned potentials proposed, and r²SCAN+rVV10, optB88-vdW and RPBE are single points on those structures. optB88-vdW is close kin to rev-vdW-DF2, so their agreement shows little, and RPBE has no dispersion, so it binds large fragments too weakly. A star marks what is adsorbed. Each fragment is alone in its cell on a clean face, where a film that grows is crowded and rough. Energies are electronic, with no zero-point energy unless they say so. Against 9 binding energies of H, O and small molecules on Ru, Rh and Ir, derived from measurements, the mean absolute error was 0.33 eV (29% of the mean size) in rev-vdW-DF2, 0.49 (43%) in r²SCAN+rVV10, 0.33 (29%) in optB88-vdW and 0.29 (25%) in RPBE. In rev-vdW-DF2, all of them were too strong. RPBE's error is mostly that of NH₃ and two alkanes, which it binds too weakly or not at all. In rev-vdW-DF2, 7 differences between them of over 0.2 eV (0.61 on average) were 25% off, and 100% had the right sign. So rev-vdW-DF2 missed our pass mark (0.2 eV and 25%, with differences under 50% off and 85% right in sign). Trends between faces are barely tested. No measured case had a halogen, a precursor or a large ligand, or was on Mo or a compound."], "members": [{"member": "Co(0001)", "note": "In DFT 1 of its 5 starts didn't stay whole, and the lowest of those became cyclo[C(CH3)N(CH3)SiHN(CH3)]*, so this minimum may be a high and short-lived one, whose energy is no guide to how strongly the face binds it.", "rev-vdW-DF2": -3.42, "r²SCAN+rVV10": -3.7, "optB88-vdW": -3.33, "RPBE": -2.28}, {"member": "Ir(111)", "note": "It has a pose 0.17 eV lower in rev-vdW-DF2 that counts as broken, though its Si–C distance is only 2.44 Å, so its energy depends on where a bond is taken to end. In DFT 3 of its 6 starts didn't stay whole, and the lowest of those became cyclo[C(CH3)N(CH3)SiHN(CH3)]*, so this minimum may be a high and short-lived one, whose energy is no guide to how strongly the face binds it.", "rev-vdW-DF2": -3.98, "r²SCAN+rVV10": -4.61, "optB88-vdW": -3.91, "RPBE": -2.0}, {"member": "Ni(111)", "note": "In DFT 1 of its 3 starts didn't stay whole, and the lowest of those became cyclo[C(CH3)N(CH3)SiHN(CH3)]*, so this minimum may be a high and short-lived one, whose energy is no guide to how strongly the face binds it.", "rev-vdW-DF2": -3.61, "r²SCAN+rVV10": -3.9, "optB88-vdW": -3.55, "RPBE": -2.44}, {"member": "NiSi(010)", "note": "It has a pose 0.10 eV lower in rev-vdW-DF2 that counts as broken, though its Si–C distance is only 2.55 Å, so its energy depends on where a bond is taken to end. In DFT 1 of its 6 starts didn't stay whole, and the lowest of those became cyclo[C(CH3)N(CH3)SiHN(CH3)]*, so this minimum may be a high and short-lived one, whose energy is no guide to how strongly the face binds it.", "rev-vdW-DF2": -3.26, "r²SCAN+rVV10": -3.78, "optB88-vdW": -3.21, "RPBE": -1.53}], "agreement": {"margin": 0.05, "all methods but RPBE": {"on_each_member's_sign": {"agree": 4, "disagree": 0}, "on_each_pair's_order": {"agree": 5, "disagree": 1}}, "all methods": {"on_each_member's_sign": {"agree": 4, "disagree": 0}, "on_each_pair's_order": {"agree": 3, "disagree": 3}}, "r²SCAN+rVV10 against rev-vdW-DF2": {"on_each_member's_sign": {"agree": 4, "disagree": 0}, "on_each_pair's_order": {"agree": 5, "disagree": 1}, "mean_difference": -0.43, "mean_absolute_difference_as_percent_of_the_mean_size": 12.1, "mean_absolute_difference_in_changes_between_members_as_percent_of_their_mean_size": 54.5}, "optB88-vdW against rev-vdW-DF2": {"on_each_member's_sign": {"agree": 4, "disagree": 0}, "on_each_pair's_order": {"agree": 6, "disagree": 0}, "mean_difference": 0.0675, "mean_absolute_difference_as_percent_of_the_mean_size": 1.9, "mean_absolute_difference_in_changes_between_members_as_percent_of_their_mean_size": 5.5}, "RPBE against rev-vdW-DF2": {"on_each_member's_sign": {"agree": 4, "disagree": 0}, "on_each_pair's_order": {"agree": 4, "disagree": 2}, "mean_difference": 1.5, "mean_absolute_difference_as_percent_of_the_mean_size": 42.2, "mean_absolute_difference_in_changes_between_members_as_percent_of_their_mean_size": 131.1}}}]}